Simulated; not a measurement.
{"formula": "NiCu", "space_group": "Cmmm", "property": "orbital make-up of the electronic states", "method": {"name": "r²SCAN, with Löwdin's projections of the states", "program": "our DFT code", "known_error": "In our tests on 61 crystals, our DFT code and VASP agreed within 0.05 eV on a centre and 1 point on a share nine times in ten, but another choice of orbitals often changes a share by 10 to 60% of itself, and typically moves a centre by 0.1 eV, or by 0.3 for an early metal's d and 0.7 for a metal's p."}, "notes": ["Our DFT code projects the states on free atoms' orbitals, made orthogonal by Löwdin's method, and our own script averages over energy, so counts and shares are approximate.", "A shell's centre is the mean energy of the middle 80% of its filled states, over all its element's atoms, and its marks are the means around their 10% and 90% points. Its count includes its share of the bonds, so a formally empty shell has one too.", "Energies are from the Fermi level, and states are counted down to −12 eV. A shell may have gaps between its marks, so its centre is a mean and needn't be a level. Weight in a distant band can pull a mark far out, and the centre too.", "Densities of states are of both spins, and are converged to about 5%, except beside narrow peaks and in dips. Those at the Fermi level are averaged over about 0.1 eV, so beside a steep edge they take in its tail.", "The rest of the states lies in shells that aren't named, such as most elements' outer s, or in no orbital, as between the atoms. Most metals' empty p shells aren't projected on, so their neighbours' counts and shares take in part of that weight."], "caution": "The crystal's structure or ground state is in some doubt; see the notes after the results.", "structure": {"cell": {"a": 2.586, "b": 4.109, "c": 4.123}, "sites": [["Ni", "2a", 0, 0, 0], ["Cu", "2c", 0.5, 0, 0.5]], "relaxed_in": "r²SCAN", "starting_structure": "a calculated one from the Materials Project"}, "values": {"filled_shells": {"Ni 3d": {"electrons_per_atom": 8.9, "centre_eV": -1.66, "lower_mark_eV": -3.7, "upper_mark_eV": -0.4}, "Cu 3d": {"electrons_per_atom": 9.8, "centre_eV": -2.88, "lower_mark_eV": -4.4, "upper_mark_eV": -1.3}}, "states_at_the_fermi_level_per_eV_per_atom": 0.62, "mean_states_per_eV_per_atom_in_ranges_from_the_fermi_level": {"−1.5 to 0 eV": 2.1, "−0.3 to 0 eV": 1.31, "0 to 0.3 eV": 0.54, "0 to 1.5 eV": 0.41}, "shares_at_the_fermi_level_percent": {"Ni 3d": 75, "Cu 3d": 9, "the rest": 16}, "states_at_the_fermi_level_per_eV_per_atom_of_its_element": {"Ni 3d": 0.93, "Cu 3d": 0.11}}, "ground_state": {"method": "r²SCAN", "program": "our DFT code", "energy_above_hull_meV_per_atom": 93, "magnetic_order": "antiferromagnetic", "kind_of_order_is_decided_in_this_method": false}, "notes_on_the_results": {"notes": ["Within 1.5 eV of the Fermi level the density of states, per eV and atom and averaged over about 0.1 eV, is highest (2.77) at −1.10 eV. Within 1.5 eV of the Fermi level it is lowest (0.29) at the upper end of that range.", "The remaining notes are on the crystal's structure and ground state.", "Another structure of this formula, one from the Materials Project in space group R-3m, lies 53 meV per atom below the crystal.", "The magnetic order is undecided, since the lowest states are too close to rank with confidence. DFT often gives a metal weak moments that the real one lacks, so this one's may not be real."]}, "run_times": {"this_property": ["Our DFT code, r²SCAN single point with density of states (4 atoms, 1,280 k-points, 7,200-point k-mesh for the density of states, spin-polarised): 16 s on 16 vCPUs (AMD EPYC)."]}}